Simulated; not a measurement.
{"formula": "GaRhS3", "space_group": "Pnma", "property": "Seebeck coefficient against doping and temperature", "of": {"carriers": "electrons"}, "method": {"name": "Boltzmann equation at a constant relaxation time, on r²SCAN's bands with spin–orbit coupling", "program": "The DFT code and BoltzTraP2 26.3.1", "known_error": "In our only tests with gaps over 1 eV in r²SCAN, on three oxides and TiCoSb, whose gaps reach 2.2 eV, it fell short of all 14 measured coefficients, typically by a third. Our checks add no k-points between the lines that a note describes, so a value can occasionally be off by several times what they show, above all where many bands cross near an edge, as in a supercell."}, "notes": ["Each mass is that of one parabolic band with as many electrons and the same conductivity or Seebeck coefficient.", "The values without an axis are for grains of all orientations side by side.", "While one sign of carrier conducts, the coefficient depends on how the relaxation time changes with energy, and not on its length. The second set of values has scattering in proportion to the density of states, which in doped crystals missed measurements by more, nearly always falling short, and sometimes had the wrong sign.", "Doping only moves the Fermi level in the static crystal's bands, which is crude at 10²¹ per cm³. Phonon drag and polarons are left out, and whether the crystal can be so doped or so heated isn't calculated.", "The remaining notes are on the crystal's structure and ground state.", "The gap in r²SCAN is typically 20 to 30% too narrow, by our tests."], "caution": "Some of these results are doubtful; see the notes after them.", "values": {"net_doping_per_cm3": [1e+18, 1e+19, 1e+20, 1e+21], "seebeck_coefficient_microvolt_per_K": {"300 K": [-665, -467, -274, -115], "600 K": [-766, -568, -371, -185], "900 K": [-814, -617, -419, -225]}, "seebeck_coefficient_with_scattering_by_density_of_states_microvolt_per_K": {"300 K": [-592, -395, -204, -40], "600 K": [-692, -494, -297, -114], "900 K": [-756, -559, -362, -174]}, "seebeck_coefficient_by_axis_microvolt_per_K": {"a": {"300 K": [-664, -466, -270, -103], "600 K": [-752, -554, -356, -168], "900 K": [-796, -598, -400, -204]}, "b": {"300 K": [-654, -457, -263, -103], "600 K": [-758, -559, -363, -179], "900 K": [-814, -616, -418, -227]}, "c": {"300 K": [-741, -544, -357, -184], "600 K": [-824, -626, -427, -227], "900 K": [-845, -648, -449, -249]}}, "conductivity_over_relaxation_time_1e18_per_ohm_m_s": {"300 K": [0.025, 0.25, 2.4, 20], "600 K": [0.017, 0.17, 1.7, 15], "900 K": [0.013, 0.13, 1.3, 12]}, "conductivity_over_relaxation_time_by_axis_1e18_per_ohm_m_s": {"a": {"300 K": [0.025, 0.25, 2.5, 19], "600 K": [0.016, 0.16, 1.6, 13], "900 K": [0.011, 0.11, 1.1, 9.7]}, "b": {"300 K": [0.043, 0.43, 4.2, 32], "600 K": [0.027, 0.27, 2.7, 23], "900 K": [0.02, 0.2, 2.0, 18]}, "c": {"300 K": [0.0063, 0.064, 0.65, 9.0], "600 K": [0.0081, 0.081, 0.81, 8.5], "900 K": [0.0073, 0.073, 0.73, 7.2]}}, "undoped_seebeck_coefficient_microvolt_per_K": {"900 K": -3}, "undoped_seebeck_coefficient_with_scattering_by_density_of_states_microvolt_per_K": {"900 K": 318}, "undoped_seebeck_coefficient_by_axis_microvolt_per_K": {"a": {"900 K": -206}, "b": {"900 K": 27}, "c": {"900 K": 146}}, "undoped_conductivity_over_relaxation_time_1e18_per_ohm_m_s": {"900 K": 0.00044}, "undoped_conductivity_over_relaxation_time_by_axis_1e18_per_ohm_m_s": {"a": {"900 K": 0.00032}, "b": {"900 K": 0.00069}, "c": {"900 K": 0.0003}}, "undoped_carriers_of_each_sign_per_cm3": {"900 K": 1.7e+16}, "fermi_level_above_the_conduction_band_bottom_eV": {"300 K": [-0.13, -0.07, -0.01, 0.08], "600 K": [-0.34, -0.22, -0.1, 0.04], "900 K": [-0.57, -0.39, -0.21, -0.02]}, "conductivity_mass_in_electron_masses": {"300 K": [1.1, 1.1, 1.2, 1.4], "600 K": [1.6, 1.6, 1.7, 1.9], "900 K": [2.2, 2.2, 2.2, 2.4]}, "seebeck_mass_in_electron_masses": {"300 K": [3.8, 3.8, 3.8, 4.3], "600 K": [4.1, 4.1, 4.2, 4.2], "900 K": [4.0, 4.0, 4.0, 4.0]}, "highest_power_factor_over_relaxation_time_1e10_W_per_m_K2_s": {"300 K": 27, "600 K": 51, "900 K": 59}, "doping_at_that_power_factor_per_cm3": {"300 K": 7e+20, "600 K": 1e+21, "900 K": 1e+21}, "seebeck_coefficient_at_that_power_factor_microvolt_per_K": {"300 K": -132, "600 K": -185, "900 K": -225}, "gap_of_these_bands_eV": 1.71}, "structure": {"cell": {"a": 9.698, "b": 3.613, "c": 11.928}, "sites": [["Ga", "4c", 0.2435, 0.25, 0.204], ["Rh", "4c", 0.4058, 0.25, 0.8928], ["S", "4c", 0.2586, 0.25, 0.3941], ["S", "4c", 0.3997, 0.25, 0.6901], ["S", "4c", 0.4351, 0.25, 0.0913]], "relaxed_in": "r²SCAN", "starting_structure": "a guess, made by putting other elements into another crystal's structure, and relaxing or resizing it with learned potentials"}, "ground_state": {"method": "r²SCAN", "program": "dft", "energy_above_hull_meV_per_atom": 0, "magnetic_order": "none"}, "notes_on_the_results": {"notes": ["The bands have a gap of 1.71 eV, against a gap of 1.72 eV without spin–orbit coupling.", "Within 0.3 eV of their bottom, the conduction bands have minima at a point near k = (0.44, 0.25, 0) (2 valleys), at a point near k = (0.5, 0.25, 0) (2 valleys, 0.02 eV higher), at Γ (one valley, 0.04 eV higher), at Γ (one valley, 0.06 eV higher) and further off at other points. Here k is in the reciprocal axes of the conventional cell. Valleys with a barrier of under 15 meV between them count as one. Where two bands cross, the interpolation can make the crossing look like a valley.", "The sums count the calculated bands' states within 1.2 eV of the band edges, with BoltzTraP2's limit on the Fermi function's argument (fd._FD_XMAX) set to 60. For the second set, our script finds the mean squared velocity at each energy in bins of 0.005 meV, on up to eight randomly shifted k-meshes.", "BoltzTraP2 interpolated the bands from 810 k-points that symmetry leaves distinct, and misses further points near the edges by about 1 meV. The crystal's lattice planes lie up to 11.9 Å apart, so each k-point near a band edge was put on a line of 16 across the zone, at right angles to those planes. As a check, the sums were repeated with lines of half as many, and with a Fourier series that is smoother from one line to the next, each time with other random shifts. That changes the given tables of Seebeck coefficients and conductivities by 1% or less, with a coefficient's size taken as at least 86 μV/K and at most 500.", "The undoped values hang on the gap, and the coefficient above all on the assumption that electrons and holes have the same relaxation time. At 900 K the two sets disagree even in its sign, so the bands alone don't settle it. At 900 K they hold only for a perfect crystal, since a real one's defects can outnumber so few carriers. At 300 and 600 K so few carriers cross the gap that they aren't given.", "The highest power factor is sought among the dopings of 10¹⁷ to 10²¹ per cm³ that give the coefficient the carriers' own sign, and leave the Fermi level within 0.5 eV of the gap. At 600 and 900 K it is still rising at one of those limits."]}, "run_times": {"this_property": ["r²SCAN+SOC single point with band energies, 3 runs (20 atoms, 24 k-points): from 18 s (bands at 28 k-points) to 64 s (bands at 99 k-points) on 16 vCPUs (AMD EPYC), summing to 2.4 min.", "r²SCAN+SOC single point with band energies, 3 runs (20 atoms, 24 k-points): from 4.8 min (bands at 199 k-points) to 4.9 min (bands at 200 k-points) on 16 vCPUs (Intel Xeon), summing to 14 min.", "BoltzTraP2, band interpolation and Boltzmann transport, 3 runs (20 atoms, 22 bands): from 15 s (430 irreducible k-points) to 21 s (810 irreducible k-points) on 4 vCPUs (Intel Xeon), summing to 53 s.", "BoltzTraP2, band interpolation and search for valleys (20 atoms, 22 bands, 217 irreducible k-points): 3 s on 4 vCPUs (AMD EPYC).", "Together these used 4.6 vCPU-hours."]}}